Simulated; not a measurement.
{"formula": "TmAs", "space_group": "Fm-3m", "property": "the band gap in the modified Becke–Johnson potential, a semilocal stand-in for a hybrid", "method": {"name": "the mBJ potential, starting from the crystal as relaxed in r²SCAN", "program": "VASP 6.6.1", "run_in": "mBJ", "in_general": "Tran and Blaha's potential (2009) is made for gaps. It is self-consistent on the ground state's structure and magnetic order, without spin–orbit coupling. In our tests against measured gaps, it erred by 0.2 eV without bias for 29 common s–p semiconductors, where r²SCAN was 0.55 too low. mBJ averaged 0.7 too low for wide-gap insulators, 0.4 for empty d shells and 1.3 for copper(I). Open d shells can be far off. VASP gives the potential and its levels, and our own scripts find the band edges.", "caveats": ["The authors of mBJ fitted its two parameters to the measured band gaps of 23 solids, and this crystal may have been among them.", "Our PAW files hold the 4f electrons of Tm in the core, as those of a trivalent ion, so its 4f moments and levels are left out unless a method treats that shell by name."]}, "structure": {"cell": {"a": 5.716}, "sites": [["Tm", "4a", 0, 0, 0], ["As", "4b", 0.5, 0.5, 0.5]], "relaxed_in": "r²SCAN", "starting_structure": "a measured one from the Crystallography Open Database"}, "values": {"band_gap_in_mBJ_in_eV": 0, "excess_of_the_least_direct_gap_over_the_band_gap_in_mBJ_in_eV": null}, "notes_on_the_results": {"notes": ["Band gap in mBJ, by VASP, on the structure that r²SCAN gave: none, as the valence and conduction bands overlap, by at least 0.44 eV. The valence bands' top is at Γ, and the conduction bands' bottom at X.", "The potential's strength c, which follows from the cell's mean of |∇ρ|/ρ, is 1.20. Becke and Johnson's own potential has c = 1.", "Band gap in r²SCAN itself, by our DFT code in the ground state: none, so it is a metal."]}, "run_times": {"this_calculation": ["VASP, mBJ ground state and band-edge search (2 atoms, 8×8×8 k-mesh): 43 s on 16 vCPUs (Intel Xeon)."]}}